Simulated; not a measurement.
{"formula": "Sr6Bi3O2", "space_group": "I4/mmm", "property": "surface energy and work function", "of": {"face": "(1 0 3)", "termination": "Bi, with 2 Sr at 1.24 Å beneath it as cut"}, "method": {"name": "r²SCAN+rVV10 on a slab", "program": "dft", "known_error": "In our r²SCAN tests, work functions were 0.2 eV too low on average and up to 0.7 (37 faces of 16 crystals), and five elements' mean surface energies within 21% of measurement; compounds' are untested."}, "notes": ["The surface stress is rough: in our test on one face of a metal, it went from 0.8 to 1.9 N/m with the mesh and the thickness.", "The cut isn't flat, but goes round some atoms.", "The cut breaks 13.0 Sr–Bi (3.41 to 3.56 Å) and 2.6 Sr–O (2.55 Å) bonds per nm², for the two new faces together.", "The slab is bare and stoichiometric. A learned potential (PET-OMat) chose its cut and starting positions, from which r²SCAN+rVV10 relaxed it. A reconstruction may have been missed, and no other thickness was tried.", "The values leave out spin–orbit coupling."], "structure": {"cell": {"a": 5.002, "c": 26.972}, "sites": [["Sr", "4e", 0, 0, 0.3065], ["Sr", "8g", 0, 0.5, 0.0858], ["Bi", "2a", 0, 0, 0], ["Bi", "4e", 0, 0, 0.1779], ["O", "4e", 0, 0, 0.3964]], "relaxed_in": "r²SCAN+rVV10", "starting_structure": "a calculated one from the Alexandria database", "slab": {"atoms": 33, "thickness_A": 13.1, "surface_cell": {"a": 5.0, "b": 15.63, "gamma": 99.2}}}, "values": {"surface_energy_J_per_m2": 0.73, "work_function_eV": 3.77, "tensile_surface_stress_averaged_over_directions_N_per_m": 0.4, "outer_atoms_move_out_from_slab_middle_A": {"Bi": -0.12}}, "ground_state": {"method": "r²SCAN+rVV10", "program": "dft", "energy_above_hull_meV_per_atom": 71, "magnetic_order": "none"}, "notes_on_the_results": {"notes": ["The remaining notes are on the crystal's structure and ground state.", "Spin–orbit coupling takes the ground state's density of states at the Fermi level from 0.47 to 0.33 per eV per atom."]}, "run_times": {"this_property": ["The learned potential PET-OMat, first guess at the structure, which DFT may not use (11 atoms): 10 s on 4 vCPUs (AMD EPYC).", "The learned potential PET-OMat, screening and relaxations of candidate slabs, 3 runs (at most 112 atoms): from 47 s (1 face) to 4.0 min (13 faces) on 16 vCPUs (AMD EPYC), summing to 5.8 min.", "r²SCAN+rVV10 relaxation in a fixed cell, 3 runs (cell with vacuum): from 12 s (11 atoms, 64 k-points, 4 steps) to 1.9 min (33 atoms, 24 k-points, 5 steps) on 16 vCPUs (AMD EPYC), summing to 3.5 min.", "r²SCAN+rVV10 single point (11 atoms, 121 k-points, cell with vacuum): 25 s on 4 vCPUs (AMD EPYC).", "r²SCAN+rVV10 single point, 5 runs: from 26 s (11 atoms, 605 k-points) to 77 s (33 atoms, 44 k-points, cell with vacuum) on 16 vCPUs (AMD EPYC), summing to 4.3 min.", "Together these used 3.7 vCPU-hours.", "These runs were for 3 cuts of its faces together."]}}